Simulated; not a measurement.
{"material": "ZnO with Be on 8.33% of the cation sites, as a (0001) film at +2% biaxial strain", "wanted": "its permittivity, stiffness and piezoelectric constants", "series": ["ZnO with 4 Be on cation sites, in a cell of 48 formula units, as a film: the strain changes", "ZnO with 4 X on cation sites, in a cell of 48 formula units, as a film at +2% strain: the element X changes", "ZnO with n Be on cation sites, in a cell of 48 formula units, as a film at +2% strain: the number n changes"], "method": "Plane-wave PAW DFT in our DFT code, at 0 K, in a neutral periodic cell of 48 formula units, Zn44Be4O48, with a smooth cutoff centred at 570 eV (510 in HSE06). Structures were searched with the learned potential PET-MAD, and relaxed on the forces of r²SCAN+rVV10. The cations are in one fixed quasi-random arrangement. The film is a bulk cell with no surfaces, whose plane is held at this strain from the same composition's stress-free wurtzite phase (positive is tensile). Its height is free. Values in r²SCAN, PBEsol and LDA are each relaxed again in that functional, on its own lattice. Gaps are between the last filled and the first empty level on four k-points that include Γ, after a search for lower electronic states, and HSE06's are on the r²SCAN+rVV10 structures. Optical permittivities and Born charges are by perturbation theory, on k-points that our DFT code refines. The ions' harmonic response, the stiffness and the Berry phases are by finite differences on a shifted 2×2×2 k-mesh.", "definitions": "Permittivities are relative and at fixed strain, stiffnesses are at fixed field, and piezoelectric constants are the proper ones. All are those of one domain, with no part from moving walls, hopping defects or a change of phase. Axis 3 is c, from a cation to the anion that it bonds along c, and the tensors are averaged about it. d33f = e33/C33 and e31f = e31 − e33·C13/C33 are a clamped film's, kt² = e33²/(e33² + ε₀·ε33·C33), and the sound speed is the longitudinal one at open circuit. Stiffnesses are the slopes of the stress in the strained state, and C13 is that of σ3. The effective polar frequency is that at which one vibration with all the Born charges' strength would give the ions' part of the permittivity. The shifts are means along axis 3, for a field or a strain along it, and linearity is tested only there. Coordinations are Hoppe's effective ones.", "known_errors": ["Mean errors of r²SCAN+rVV10 against measurements at room temperature, with marks that were set beforehand: undoped wurtzites' stiffness, 5% on 15 values (mark 10%); undoped wurtzites' piezoelectric constants, 17% on 6 values (mark 20%); undoped wurtzites' static permittivity, 8% on 5 values (mark 15%); d33 in wurtzite alloys other than AlScN, 57% on 4 values (mark 30%), which misses; their gain in d33, 37% on 6 changes with doping (mark 50%); wurtzites' optical permittivity, 12% on 11 values (mark 10%) and 37% on 5 changes with doping (mark 50%), which misses.", "For ZnO and its alloys alone, the sizes were off by these amounts: static permittivity +12 to +18% (2 values); constants e +9 to +43% (3 values); constants d +71 to +122% (2 values); stiffness −19 to +14% (5 values); optical permittivity +13 to +20% (7 values).", "Most alloys' measured values are films' or resonators', and laboratories differ by up to about half, so that error may not all be the method's. Strained films, GaN's piezoelectric constants and hosts other than AlN, GaN and ZnO weren't checked against measurements.", "Against denser k-meshes, in three alloys, the semilocal permittivities, stiffnesses and e33 moved by 0.2% at most, and the shears' e by under 2%.", "In 8 polar cells VASP, along our DFT code's patterns of shifts, differed on average by 12.6% in the ions' part of ε33, 1.2% in e33 and 0.3% in C33.", "In 12 nitride alloys, the standard deviation between two or three quasi-random arrangements was 0 to 8% in e33, 1 to 12% in d33f and 0 to 5% in ε33."], "phases": {"wurtzite": {"static_permittivity_33": {"r²SCAN+rVV10": 9.98, "r²SCAN": 10.09, "PBEsol": 11.03, "LDA": 10.32}, "static_permittivity_11": {"r²SCAN+rVV10": 9.06, "r²SCAN": 9.22, "PBEsol": 10.16, "LDA": 9.49}, "optical_permittivity_33": {"r²SCAN+rVV10": 4.23, "r²SCAN": 4.19, "PBEsol": 4.9, "LDA": 4.73}, "optical_permittivity_11": {"r²SCAN+rVV10": 4.22, "r²SCAN": 4.18, "PBEsol": 4.88, "LDA": 4.72}, "e33_C_per_m2": {"r²SCAN+rVV10": 1.6, "r²SCAN": 1.53, "PBEsol": 1.5, "LDA": 1.57}, "e31_C_per_m2": {"r²SCAN+rVV10": -0.5, "r²SCAN": -0.45, "PBEsol": -0.45, "LDA": -0.51}, "e15_C_per_m2": {"r²SCAN+rVV10": -0.42, "r²SCAN": -0.39, "PBEsol": -0.4, "LDA": -0.44}, "d33f_pm_per_V": {"r²SCAN+rVV10": 8.23, "r²SCAN": 7.88, "PBEsol": 7.84, "LDA": 7.47}, "e31f_C_per_m2": {"r²SCAN+rVV10": -1.41, "r²SCAN": -1.28, "PBEsol": -1.25, "LDA": -1.36}, "thickness_coupling_kt2_percent": {"r²SCAN+rVV10": 13.0, "r²SCAN": 11.9, "PBEsol": 10.7, "LDA": 11.3}, "C33_GPa": {"r²SCAN+rVV10": 195, "r²SCAN": 194, "PBEsol": 191, "LDA": 210}, "C11_GPa": {"r²SCAN+rVV10": 213, "r²SCAN": 210, "PBEsol": 203, "LDA": 222}, "C12_GPa": {"r²SCAN+rVV10": 121, "r²SCAN": 115, "PBEsol": 111, "LDA": 125}, "C13_GPa": {"r²SCAN+rVV10": 110, "r²SCAN": 106, "PBEsol": 102, "LDA": 114}, "C44_GPa": {"r²SCAN+rVV10": 46, "r²SCAN": 47, "PBEsol": 44, "LDA": 46}, "sound_speed_along_c_km_per_s": {"r²SCAN+rVV10": 6.33, "r²SCAN": 6.31, "PBEsol": 6.21, "LDA": 6.41}, "gap_eV": {"r²SCAN+rVV10": 1.48, "r²SCAN": 1.52, "PBEsol": 0.98, "LDA": 1.08, "HSE06": 2.81}, "lattice_constants_A": {"r²SCAN+rVV10": [3.242, 5.016], "r²SCAN": [3.252, 5.034], "PBEsol": [3.245, 5.038], "LDA": [3.204, 4.979]}, "what_explains_them_in_r²SCAN+rVV10": {"c_over_a": 1.547, "mean_u": 0.39, "least_and_most_buckling_of_a_column_A": [0.52, 0.7], "volume_per_cation_site_A3": 22.83, "density_g_per_cm3": 5.578, "by_element": {"Zn": {"coordination": 4.0, "bond_A": 1.979, "bader_charge_e": 1.29, "born_charge_11_33_e": [2.09, 2.12], "shift_against_O_pm_per_MV_per_cm": 0.35, "shift_against_O_pm_per_percent_of_strain": 1.58}, "Be": {"coordination": 4.0, "bond_A": 1.703, "bader_charge_e": 1.77, "born_charge_11_33_e": [1.99, 1.97], "shift_against_O_pm_per_MV_per_cm": 0.23, "shift_against_O_pm_per_percent_of_strain": 0.39}, "O": {"coordination": 3.8, "bond_A": 1.936, "bader_charge_e": -1.33, "born_charge_11_33_e": [-2.08, -2.11]}}, "mean_stress_in_the_plane_GPa": 4.5, "effective_polar_frequency_11_33_per_cm": [406, 376], "ions'_part_of_the_permittivity_33": {"linear": 5.75, "between fields of ±1 MV/cm": 5.75}, "with_the_ions_clamped": {"e33_C_per_m2": -0.61, "C33_GPa": 296}, "ions'_part_of_e33_C_per_m2": {"linear": 2.21, "between strains of ±0.5%": 2.21}}}}, "changes": {"from": "ZnO with Be on 8.33% of the cation sites, as a (0001) film at 0% biaxial strain", "the wurtzite phase's static permittivity along c": {"r²SCAN+rVV10": 0.54, "r²SCAN": 0.51, "PBEsol": 0.51, "LDA": 0.51, "methods_agree_on_the_sign": "yes"}, "the wurtzite phase's e33, in C/m²": {"r²SCAN+rVV10": 0.32, "r²SCAN": 0.31, "PBEsol": 0.3, "LDA": 0.3, "methods_agree_on_the_sign": "yes"}, "the wurtzite phase's d33 with its plane clamped, in pm/V": {"r²SCAN+rVV10": 2.75, "r²SCAN": 2.63, "PBEsol": 2.55, "LDA": 2.38, "methods_agree_on_the_sign": "yes"}, "the wurtzite phase's thickness coupling kt², in %": {"r²SCAN+rVV10": 5.2, "r²SCAN": 4.9, "PBEsol": 4.3, "LDA": 4.4, "methods_agree_on_the_sign": "yes"}, "the wurtzite phase's C33, in GPa": {"r²SCAN+rVV10": -40, "r²SCAN": -38, "PBEsol": -36, "LDA": -40, "methods_agree_on_the_sign": "yes"}}, "r²SCAN+rVV10_structure_of_the_wurtzite_phase": {"cell_A": [[9.725, 0.0, 0.0], [0.0, 11.23, 0.0], [0.0, 0.0, 10.032]], "fractional_positions": {"Zn": "0.0007 0.9969 0.0005; 0.1688 0.2508 0.0015; 0.9984 0.1666 0.2477; 0.1731 0.4182 0.2589; 0.0065 0.9991 0.4989; 0.1749 0.2478 0.4972; 0.0001 0.1659 0.7508; 0.1755 0.4176 0.7406; 0.0014 0.4988 0.0001; 0.1702 0.7505 0.0014; 0.9956 0.6683 0.2482; 0.1721 0.9183 0.2587; 0.0087 0.5013 0.4996; 0.1767 0.7485 0.4992; 0.9995 0.6682 0.7520; 0.1730 0.9168 0.7428; 0.3345 0.0007 0.9977; 0.4979 0.2578 0.9936; 0.3389 0.1633 0.2555; 0.4999 0.4250 0.2538; 0.4918 0.2550 0.5036; 0.3380 0.1685 0.7431; 0.3350 0.4987 0.9907; 0.5014 0.7487 0.0085; 0.3389 0.6607 0.2570; 0.4995 0.9119 0.2563; 0.4958 0.7477 0.4920; 0.3391 0.6566 0.7434; 0.4970 0.9152 0.7444; 0.6641 0.0007 0.9993; 0.8326 0.2521 0.9999; 0.6641 0.1694 0.2493; 0.8280 0.4259 0.2509; 0.6579 0.0022 0.4991; 0.8337 0.2526 0.4990; 0.6617 0.1739 0.7484; 0.8259 0.4199 0.7483; 0.6586 0.5016 0.0015; 0.8274 0.7469 0.0070; 0.8283 0.9106 0.2509; 0.6548 0.5016 0.4992; 0.8291 0.7474 0.4946; 0.6616 0.6596 0.7477; 0.8299 0.9145 0.7488", "Be": "0.3356 0.9991 0.5064; 0.4992 0.4175 0.7464; 0.3400 0.4951 0.5094; 0.6645 0.6661 0.2569", "O": "0.9994 0.9948 0.1996; 0.1707 0.2498 0.2003; 0.0024 0.1687 0.4446; 0.1920 0.4240 0.4583; 0.9997 0.9974 0.6955; 0.1669 0.2485 0.6930; 0.0001 0.1660 0.9491; 0.1666 0.4161 0.9382; 0.0039 0.4989 0.1986; 0.1713 0.7497 0.2011; 0.0040 0.6705 0.4448; 0.1909 0.9242 0.4563; 0.9999 0.4997 0.6964; 0.1709 0.7460 0.6959; 0.9990 0.6687 0.9506; 0.1684 0.9167 0.9403; 0.3372 0.9980 0.1922; 0.4990 0.2579 0.1924; 0.3372 0.1445 0.4532; 0.4771 0.4244 0.4482; 0.3362 0.0030 0.6728; 0.4990 0.2729 0.7004; 0.3345 0.1669 0.9401; 0.4991 0.4201 0.9154; 0.3336 0.4998 0.1850; 0.5185 0.7394 0.2079; 0.3349 0.6403 0.4554; 0.4778 0.9233 0.4534; 0.3550 0.4883 0.6795; 0.5008 0.7488 0.6874; 0.3361 0.6674 0.9413; 0.4993 0.9136 0.9421; 0.6636 0.0004 0.1978; 0.8316 0.2560 0.1976; 0.6611 0.1722 0.4468; 0.8316 0.4231 0.4487; 0.6641 0.0046 0.6960; 0.8337 0.2515 0.6958; 0.6646 0.1684 0.9459; 0.8289 0.4203 0.9469; 0.6628 0.5222 0.2010; 0.8101 0.7377 0.2054; 0.6633 0.6660 0.4235; 0.8311 0.9190 0.4480; 0.6438 0.4890 0.6961; 0.8286 0.7456 0.6916; 0.6640 0.6664 0.9415; 0.8317 0.9140 0.9476"}}, "run_times": ["one phase's search with PET-MAD, and its r²SCAN+rVV10 relaxations in our DFT code, 2 runs (96 atoms): 80 to 109 s each on 8 vCPUs (AMD EPYC).", "one phase's r²SCAN+rVV10 relaxations in our DFT code as a clamped film, with starts and steps from PET-MAD (96 atoms): 113 s on 8 vCPUs (AMD EPYC).", "r²SCAN+rVV10 relaxations and responses to fields and strains, for 1 phase, in our DFT code (96 atoms): 103 s on one H100.", "the phases relaxed again in r²SCAN, in our DFT code, with steps from PET-MAD (96 atoms): 90 s on 8 vCPUs (AMD EPYC).", "r²SCAN relaxations and responses to fields and strains, for 1 phase, in our DFT code (96 atoms): 70 s on one H100.", "the phases relaxed again in PBEsol, in our DFT code, with steps from PET-MAD (96 atoms): 98 s on 8 vCPUs (Intel Xeon).", "PBEsol relaxations and responses to fields and strains, for 1 phase, in our DFT code (96 atoms): 63 s on one H100.", "the phases relaxed again in LDA, in our DFT code, with steps from PET-MAD (96 atoms): 44 s on 8 vCPUs (AMD EPYC).", "LDA relaxations and responses to fields and strains, for 1 phase, in our DFT code (96 atoms): 57 s on one H100.", "HSE06 single points in our DFT code, with a search for lower electronic states (96 atoms): 11 s on one H100."]}